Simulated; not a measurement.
{"formula": "ZrCu3Al2", "space_group": "P6/mmm", "property": "electric field gradients and quadrupole couplings", "method": {"name": "r²SCAN", "program": "dft", "known_error": "In our tests on 74 crystals, none a known magnet or with a U, 83 quadrupole couplings lay typically 10% from the measured ones, but small ones can be far off, and in four salts with nearly degenerate d orbitals Fe's Mössbauer splittings were mostly 1.6 to 3 times too large."}, "notes": ["The gradients are for atoms at rest. Vzz is the tensor's principal value of largest size. A coupling is the size of eQVzz/h, for the isotope's tabulated quadrupole moment Q (Stone, IAEA, INDC(NDS)-0833, 2021).", "The gradients are those of the magnetic state, whose order, uneven filling of the orbitals or slight distortion can give a site a gradient or an asymmetry that the structure's symmetry forbids. Where it makes a site's atoms differ, the largest is given. An NQR line leaves out the hyperfine field of that order, which would split it."], "caution": "Some of these results are doubtful; see the notes after them.", "values": {"sites": {"Zr": {"Vzz_1e21_V_per_m2": 5.02, "asymmetry": 0.0, "isotope": "91Zr", "quadrupole_coupling_size_MHz": 21.4, "highest_NQR_line_MHz": 6.41}, "Cu": {"Vzz_1e21_V_per_m2": 3.08, "asymmetry": 0.05, "Vzz_axis": "along c", "isotope": "63Cu", "quadrupole_coupling_size_MHz": 16.4, "highest_NQR_line_MHz": 8.2}, "Al": {"Vzz_1e21_V_per_m2": -1.61, "asymmetry": 0.0, "isotope": "27Al", "quadrupole_coupling_size_MHz": 5.71, "highest_NQR_line_MHz": 1.71}}}, "structure": {"cell": {"a": 5.089, "c": 3.919}, "sites": [["Zr", "1a", 0, 0, 0], ["Cu", "3g", 0.5, 0, 0.5], ["Al", "2c", "1/3", "2/3", 0]], "relaxed_in": "r²SCAN", "starting_structure": "a calculated one from the Alexandria database"}, "ground_state": {"method": "r²SCAN", "program": "dft", "energy_above_hull_meV_per_atom": 90, "magnetic_order": "ferromagnetic"}, "notes_on_the_results": {"notes": ["By Löwdin's projections, Cu's d orbitals hold 9.71 electrons, and dxy + dx²−y² − (dxz + dyz)/2 − dz² is +0.04, with z along the axis of Vzz. These counts move charge from anions to cations, so they compare only between sites with like neighbours, and to about 0.03 electron. A positive imbalance makes Vzz more positive, but uneven p orbitals, which aren't counted, often outweigh it.", "At Zr and Al, a coarser mesh of k-points may change the gradient by up to a quarter, or by 0.04 × 10²¹ V/m² where it is small.", "The remaining notes are on the crystal's structure and ground state.", "DFT often gives a metal weak moments that the real one lacks, so this one's may not be real."]}, "run_times": {"this_property": ["r²SCAN single point with electric field gradients, 2 runs (6 atoms, spin-polarised): 31 s (2,704 k-points) and 52 s (5,376 k-points) on 16 vCPUs (Intel Xeon).", "r²SCAN single point (6 atoms, 1,300 k-points, spin-polarised): 73 s on 4 vCPUs (Intel Xeon).", "Together these used 27 vCPU-minutes."]}}